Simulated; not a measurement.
{"formula": "Ni2RhZn6", "space_group": "P-3m1", "property": "orbital make-up of the electronic states", "method": {"name": "r²SCAN, with Löwdin's projections of the states", "program": "our DFT code", "known_error": "In our tests on 61 crystals, our DFT code and VASP agreed within 0.05 eV on a centre and 1 point on a share nine times in ten, but another choice of orbitals often changes a share by 10 to 60% of itself, and typically moves a centre by 0.1 eV, or by 0.3 for an early metal's d and 0.7 for a metal's p."}, "notes": ["Our DFT code projects the states on free atoms' orbitals, made orthogonal by Löwdin's method, and our own script averages over energy, so counts and shares are approximate.", "A shell's centre is the mean energy of the middle 80% of its filled states, over all its element's atoms, and its marks are the means around their 10% and 90% points. Its count includes its share of the bonds, so a formally empty shell has one too.", "In our tests against measurement (in arXiv:1505.05245 and arXiv:2007.11150), r²SCAN put the d states of Zn and Cd 1.6 to 3.2 eV too high.", "Energies are from the Fermi level, and states are counted down to −12 eV, or −17 for Zn 3d. A shell may have gaps between its marks, so its centre is a mean and needn't be a level. Weight in a distant band can pull a mark far out, and the centre too.", "Densities of states are of both spins, and are converged to about 5%, except beside narrow peaks and in dips. Those at the Fermi level are averaged over about 0.1 eV, so beside a steep edge they take in its tail."], "caution": "Some of these results are doubtful; see the notes after them.", "structure": {"cell": {"a": 4.14, "c": 7.733}, "sites": [["Ni", "2d", "1/3", "2/3", 0.2292], ["Rh", "1a", 0, 0, 0], ["Zn", "2c", 0, 0, 0.3222], ["Zn", "2d", "1/3", "2/3", 0.5582], ["Zn", "2d", "1/3", "2/3", 0.8929]], "relaxed_in": "r²SCAN", "starting_structure": "a calculated one from the Alexandria database"}, "values": {"filled_shells": {"Ni 3d": {"electrons_per_atom": 9.1, "centre_eV": -1.8, "lower_mark_eV": -3.2, "upper_mark_eV": -1.0}, "Rh 4d": {"electrons_per_atom": 8.9, "centre_eV": -2.55, "lower_mark_eV": -5.3, "upper_mark_eV": -1.1}, "Zn 3d": {"electrons_per_atom": 10.0, "centre_eV": -7.72, "lower_mark_eV": -8.5, "upper_mark_eV": -7.0}}, "states_at_the_fermi_level_per_eV_per_atom": 0.49, "mean_states_per_eV_per_atom_in_ranges_from_the_fermi_level": {"−1.5 to 0 eV": 0.79, "−0.3 to 0 eV": 0.36, "0 to 0.3 eV": 0.4, "0 to 1.5 eV": 0.3}, "shares_at_the_fermi_level_percent": {"Ni 3d": 36, "Rh 4d": 17, "Zn 3d": 1, "the rest": 45}, "states_at_the_fermi_level_per_eV_per_atom_of_its_element": {"Ni 3d": 0.81, "Rh 4d": 0.76, "Zn 3d": 0.01}}, "ground_state": {"method": "r²SCAN", "program": "our DFT code", "energy_above_hull_meV_per_atom": 88, "magnetic_order": "none"}, "notes_on_the_results": {"notes": ["Within 1.5 eV of the Fermi level the density of states, per eV and atom and averaged over about 0.1 eV, is highest (2.17) at −1.45 eV. It stays above half of that from −2.03 to −1.07 eV, which reaches beyond those 1.5 eV. Within 1.5 eV of the Fermi level it is lowest (0.20) at +1.30 eV.", "The rest of the states lies in shells that aren't named, such as most elements' outer s, or in no orbital, as between the atoms. At the Fermi level it is so large that the named shells are a poor description. Most metals' empty p shells aren't projected on, so their neighbours' counts and shares take in part of that weight."]}, "run_times": {"this_property": ["Our DFT code, r²SCAN single point with density of states (9 atoms, 500 k-points, 2,916-point k-mesh for the density of states): 24 s on 16 vCPUs (Intel Xeon)."]}}